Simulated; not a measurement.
{"formula": "Y5Sb4As", "space_group": "I4/mmm", "property": "Bader charges", "method": {"name": "r²SCAN+rVV10, with Bader's analysis of the density", "program": "our DFT code", "known_error": "In our tests on over 100 crystals, our DFT code's and VASP's mean charges of an element differed by 0.01 e in the median, and by about 0.3 e at most, in perchlorates, where our DFT code's match a calculation with all the electrons."}, "notes": ["Sites are numbered by element in the order of the structure's list, and are given only where an element's atoms differ by 0.05 e or more.", "A Bader charge is not an oxidation state: in a salt it's usually smaller, and in an alloy it also counts how the atoms share the space.", "Our own script averages the atoms' charges, and gives any maximum of the density on a bond between two like atoms of a non-metal or metalloid to those atoms.", "Electrons between the atoms, as in an electride, count as an atom's unless the density has a maximum there.", "The values leave out spin–orbit coupling."], "values": {"mean_charges_e": {"Y": 1.75, "Sb": -1.73, "As": -1.86}, "charges_of_unlike_sites_e": {"Y1": 1.82, "Y2": 1.73, "Y3": 1.75}, "mean_basin_volumes_Å3": {"Y": 16.6, "Sb": 41.4, "As": 37.1}}, "structure": {"cell": {"a": 4.325, "c": 30.535}, "sites": [["Y", "2a", 0, 0, 0], ["Y", "4e", 0, 0, 0.2002], ["Y", "4e", 0, 0, 0.4049], ["Sb", "4e", 0, 0, 0.0993], ["Sb", "4e", 0, 0, 0.3018], ["As", "2b", 0, 0, 0.5]], "relaxed_in": "r²SCAN+rVV10", "starting_structure": "a calculated one from the Alexandria database"}, "ground_state": {"method": "r²SCAN+rVV10", "program": "our DFT code", "energy_above_hull_meV_per_atom": 25, "magnetic_order": "none"}, "run_times": {"this_property": ["Our DFT code, r²SCAN+rVV10 single point with Bader charges (10 atoms, 324 k-points): 32 s on 4 vCPUs (AMD EPYC)."]}}